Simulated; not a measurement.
{"formula": "SrY4Pd5", "space_group": "P4/mmm", "property": "Bader charges", "method": {"name": "r²SCAN, with Bader's analysis of the density", "program": "our DFT code", "known_error": "In our tests on over 100 crystals, our DFT code's and VASP's mean charges of an element differed by 0.01 e in the median, and by about 0.3 e at most, in perchlorates, where our DFT code's match a calculation with all the electrons."}, "notes": ["Sites are numbered by element in the order of the structure's list, and are given only where an element's atoms differ by 0.05 e or more.", "A Bader charge is not an oxidation state: in a salt it's usually smaller, and in an alloy it also counts how the atoms share the space.", "Our own script averages the atoms' charges, and gives any maximum of the density on a bond between two like atoms of a non-metal or metalloid to those atoms.", "Electrons between the atoms, as in an electride, count as an atom's unless the density has a maximum there."], "values": {"mean_charges_e": {"Sr": 1.28, "Y": 1.66, "Pd": -1.58}, "charges_of_unlike_sites_e": {"Pd1": -1.65, "Pd2": -1.53, "Pd3": -1.59}, "mean_basin_volumes_Å3": {"Sr": 19.7, "Y": 15.4, "Pd": 28.2}}, "structure": {"cell": {"a": 3.529, "c": 17.862}, "sites": [["Sr", "1a", 0, 0, 0], ["Y", "2g", 0, 0, 0.2077], ["Y", "2g", 0, 0, 0.403], ["Pd", "1d", 0.5, 0.5, 0.5], ["Pd", "2h", 0.5, 0.5, 0.1229], ["Pd", "2h", 0.5, 0.5, 0.3075]], "relaxed_in": "r²SCAN", "starting_structure": "a calculated one from the Alexandria database"}, "ground_state": {"method": "r²SCAN", "program": "our DFT code", "energy_above_hull_meV_per_atom": 26, "magnetic_order": "none"}, "run_times": {"this_property": ["Our DFT code, r²SCAN single point with Bader charges (10 atoms, 392 k-points): 29 s on 4 vCPUs (AMD EPYC)."]}}